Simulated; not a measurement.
{"formula": "Fe(SO4)F", "space_group": "C2/c", "property": "lattice thermal conductivity", "of": {"temperature_K": 600}, "method": {"name": "the phonons' Boltzmann equation with three-phonon, four-phonon and isotope scattering but none by spins, and wave-like tunnelling between branches, on forces from r²SCAN+U", "program": "The DFT code, and phono3py 4.13, with our own scripts for the force constants, the four-phonon rates and the isotopes' scattering", "known_error": "In our test of r²SCAN near 300 K on 7 crystals with such strongly damped phonons, it was typically a factor of 1.4 from the measured value, and mostly too low. None of those was a metal or a magnet, or held hydrogen. Our first tests had four-phonon rates from the quartic constants alone. With this record's method, on r²SCAN's or r²SCAN+rVV10's forces from the DFT code, 68 crystals' conductivities near 300 K lay a median of 12% above their measured values, and missed them by a factor of 1.3 on average. Most of those have no molecular ion."}, "notes": ["The crystal is taken as perfectly ordered, and any mixing of its elements on one kind of site, as in a solid solution, would usually lower the conductivity, and greatly if their masses differ widely.", "The conductivity is a mean over directions, for the perfect lattice as it is at 0 K, whether or not that survives to this temperature.", "The force constants were fitted to the forces in 50 randomly displaced supercells, with Born charges found by perturbation theory with PBEsol+U, on the crystal as relaxed in that, with a U of 3.5 eV on Fe.", "The forces are those of the antiferromagnetic state that was calculated, at 0 K. Heat that the spins carry is left out, and so is their scattering of phonons. That scattering would lower the lattice's part, above all where the spins are disordered. In our test at 300 K, MnF₂, MnO and MnTe, and NiO and Fe₂O₃ with a U, came out at 0.7 to 1.4 times their measured conductivities, but Cr₂O₃ at 3.4 times.", "The strongest bonds set the cubic forces' share, which says little of a loosely held atom.", "The carriers' medians are weighted by the heat that each mode carries, and that of the free path needn't be the product of the other two. These medians follow whichever modes still carry the heat, so more scattering can raise them.", "The carriers' speed along a direction is only its part that way, and the figures that name no direction are of the mean.", "Branches are counted from the lowest at each wavevector.", "The phonons' mesh has 686 wavevectors, and a listed mode's share of the heat is that of all its equivalent wavevectors together. The modes nearest Γ also stand for the longer waves that the mesh misses, so their shares, and those of the lowest frequencies, depend on the mesh. The four-phonon rates are sampled at random, so the lifetime and share of a mode that is scattered mostly that way can be far off.", "Tunnelling between branches is in the conductivity, and is left out of the shares of the heat and of the medians.", "The grains' walls are taken to scatter every phonon. The values by axis within one grain have the bulk crystal's tunnelling.", "An element's sites are numbered in the order in which the structure lists them.", "The heat capacity and the diffusivity too are the vibrations' alone.", "Wavevectors q are in the reciprocal axes of the conventional cell.", "The remaining notes are on the crystal's structure and ground state.", "In our tests on oxides, the gap in r²SCAN with a U missed measured ones by 0.5 eV on average, and was about as often too wide as too narrow.", "r²SCAN+U can choose the wrong magnetic order, or give one to a crystal that really has none."], "caution": "Some of these results are doubtful; see the notes after them.", "structure": {"cell": {"a": 7.344, "b": 7.092, "c": 7.334, "beta": 119.64}, "sites": [["Fe", "4c", 0.25, 0.25, 0], ["S", "4e", 0, 0.1351, 0.25], ["O", "8f", 0.0975, 0.259, 0.1618], ["O", "8f", 0.1616, 0.0173, 0.4186], ["F", "4e", 0, 0.6665, 0.25]], "relaxed_in": "r²SCAN+U (U = 2.5 eV on Fe)", "starting_structure": "a calculated one from the Materials Project"}, "values": {"conductivity_W_per_m_K": 2.7, "conductivity_by_axis_W_per_m_K": {"a": 3.6, "b": 1.4, "c": 3.1}, "principal_conductivities_W_per_m_K": [1.4, 3.0, 3.6], "isotopically_pure_conductivity_W_per_m_K": 2.7, "conductivity_in_100_nm_grains_W_per_m_K": 2.3, "conductivity_by_axis_within_one_100_nm_grain_W_per_m_K": {"a": 3.1, "b": 1.3, "c": 2.8}, "frequency_below_which_heat_is_carried_in_100_nm_grains_cm-1": {"50%": 84, "90%": 338}, "percent_of_heat_by_the_lowest_three_branches_in_100_nm_grains": 63, "lattice_thermal_diffusivity_mm2_per_s": 0.87, "isochoric_heat_capacity_MJ_per_m3_K": 3.04, "heat_carriers": {"median_free_path_nm": 7.4, "median_speed_km_per_s": 3.0, "median_lifetime_ps": 2.2, "percent_of_heat_capacity_that_carries_half_the_heat": 1.1}, "heat_carriers_along_the_best_direction": {"median_speed_km_per_s": 2.7, "median_lifetime_ps": 2.3, "percent_of_heat_capacity_that_carries_half_the_heat": 0.62}, "heat_carriers_along_the_worst_direction": {"median_speed_km_per_s": 1.7, "median_lifetime_ps": 1.9, "percent_of_heat_capacity_that_carries_half_the_heat": 0.73}, "frequency_below_which_heat_is_carried_cm-1": {"50%": 73, "90%": 313}, "percent_of_heat_by_frequency_cm-1": {"0 to 50": 26, "50 to 100": 41, "100 to 150": 14, "150 to 200": 4, "200 to 250": 3, "250 to 300": 2, "300 to 350": 3, "350 to 400": 3, "over 400": 5}, "percent_of_heat_by_branch": {"1": 19, "2": 28, "3": 21, "4": 4, "5": 4, "6": 2, "7 to 42": 21}, "modes_that_carry_the_most_heat": [{"branch": 3, "at": "q = (1/7, 0, 0)", "equivalent_wavevectors": 2, "frequency_cm-1": 51, "speed_km_per_s": 6.5, "lifetime_ps": 11, "percent_of_heat": 2.9}, {"branch": 3, "at": "q = (0, 0, 1/7)", "equivalent_wavevectors": 2, "frequency_cm-1": 49, "speed_km_per_s": 6.3, "lifetime_ps": 8.7, "percent_of_heat": 2.2}, {"branch": 2, "at": "q = (1/7, 0, 0)", "equivalent_wavevectors": 2, "frequency_cm-1": 37, "speed_km_per_s": 5.7, "lifetime_ps": 9.6, "percent_of_heat": 1.9}, {"branch": 2, "at": "q = (0, 1/7, 1/7)", "equivalent_wavevectors": 4, "frequency_cm-1": 42, "speed_km_per_s": 5.3, "lifetime_ps": 6.0, "percent_of_heat": 1.8}, {"branch": 3, "at": "q = (1/7, 1/7, 0)", "equivalent_wavevectors": 4, "frequency_cm-1": 60, "speed_km_per_s": 5.8, "lifetime_ps": 4.8, "percent_of_heat": 1.7}, {"branch": 1, "at": "q = (1/7, 0, −1/7)", "equivalent_wavevectors": 2, "frequency_cm-1": 23, "speed_km_per_s": 3.0, "lifetime_ps": 29, "percent_of_heat": 1.7}, {"branch": 2, "at": "q = (1/7, 1/7, 0)", "equivalent_wavevectors": 4, "frequency_cm-1": 41, "speed_km_per_s": 4.6, "lifetime_ps": 7.4, "percent_of_heat": 1.7}, {"branch": 3, "at": "q = (1/7, 0, −1/7)", "equivalent_wavevectors": 2, "frequency_cm-1": 65, "speed_km_per_s": 8.1, "lifetime_ps": 4.0, "percent_of_heat": 1.6}], "heat_capacity_weighted_anharmonic_linewidth_percent_of_frequency": 4.3, "cubic_forces_at_classical_thermal_displacements_percent_of_harmonic": 20, "four_phonon_percent_of_heat_carrying_phonons_scattering": 16, "tunnelling_percent_of_conductivity": 19}, "ground_state": {"method": "r²SCAN+U", "program": "dft", "energy_above_hull_meV_per_atom": 0, "magnetic_order": "antiferromagnetic"}, "notes_on_the_results": {"notes": ["The isotopes' scattering is by Tamura's formula, with each atom's density of modes from our own sum over 23,809 wavevectors, in place of phono3py's widths.", "The four-phonon rates are our own sum of the golden rule. Beside the quartic constants, their amplitude has the cubic ones in second order, which cancel much of the quartic term where stiff bonds swing.", "Resonances, which the three-phonon rates already count, are subtracted from the four-phonon ones, and a rate that then falls below zero is set to zero.", "The direction of the lowest principal value lies along b.", "The conductivity would be 17% higher without four-phonon scattering, and unchanged in the relaxation-time approximation.", "Our own correction for the longest sound waves, which phono3py's mesh samples poorly, gives 10% of the conductivity.", "Tunnelling isn't calculated again for the mean values without four-phonon scattering, with one isotope of each element and in grains, but is held at 0.52 W/(m K).", "By the fitted force constants, the lowest optical mode at Γ is 92 cm⁻¹, with 72% of its kinetic energy on O (41% on O2 and 31% on O1), 17% on F and 11% on S; and the lowest mode of the waves that double the cell, at q = (1/2, 1/2, 1/2), is 60 cm⁻¹, with 44% of its kinetic energy on Fe, 36% on O (19% on O2 and 17% on O1) and 12% on F.", "At 600 K its phonons are strongly damped. Heat then also shifts their frequencies, which is left out, and can change the value by a third or more.", "A separate calculation of its harmonic spectrum, by frozen waves, found no imaginary mode at its own wavevectors."]}, "run_times": {"this_property": ["Drawing of randomly displaced supercells: 3 s on 4 vCPUs (AMD EPYC).", "r²SCAN+U single point, 54 runs (spin-polarised): from 15 s (84 atoms, 2 k-points) to 96 s (140 atoms, 9 k-points) on 16 vCPUs, summing to 34 min.", "PBEsol+U single point (28 atoms, 36 k-points, spin-polarised): 21 s on 4 vCPUs (AMD EPYC).", "PBEsol+U single point (28 atoms, 120 k-points, spin-polarised): 15 s on 16 vCPUs (AMD EPYC).", "PBEsol+U relaxation (28 atoms, 36 k-points, spin-polarised, 7 steps): 14 s on 16 vCPUs (AMD EPYC).", "PBEsol+U single point with band energies, 3 runs (28 atoms, 120 k-points, spin-polarised): from 17 s (bands at 17 k-points) to 37 s (bands at 85 k-points) on 16 vCPUs (AMD EPYC), summing to 75 s.", "PBEsol+U DFPT permittivity and Born charges with their ground state (28 atoms, 48 k-points, 96-point k-mesh for the field's response in a reduced basis, spin-polarised): 4.7 min on 16 vCPUs (AMD EPYC).", "phono3py and our own script, phonon Boltzmann transport with three-phonon scattering and randomly sampled four-phonon processes, after a fit of force constants to given forces (14 atoms, 686 three-phonon q-points): 15 min on 16 vCPUs (AMD EPYC).", "Together these used 15 vCPU-hours."]}}